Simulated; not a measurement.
{"subject": "Diffusion of P along the coincidence interface of Rh(111) with two sheets of graphene", "series": ["Solutes and the host's own atoms diffusing along the coincidence interface of Rh(111) with two sheets of graphene, in which the moving element changes", "Diffusion of P along interfaces of Rh (fcc), in which the liner or cap changes"], "method": "Plane-wave PAW r²SCAN+rVV10, at a cutoff of 450 eV, with no spin–orbit coupling, zero-point energy, tunnelling or entropy. The periodic cell has 155 sites and one defect, 9.7 Å from its images. Its size is fixed, as are the atoms at its second interface, 15.8 Å away through the Rh and 6.4 Å on the other side. The sheets were kept from sliding as a whole. The perfect crystal's cell has 108 sites, and meshes that are about as dense. A learned potential proposed the defect's forms and the hops between them, some of several atoms at once, from 4.5 Å into the Rh, where heights are negative, to 1.0 Å beyond the interface. The guest wasn't tried on the sites of the C or inside that, where it may lie lower. An optimiser of ours then relaxed on r²SCAN+rVV10's forces the forms that might be lowest, and the forms and saddles of the lowest routes, aiming at 0.03 eV/Å, on 6 k-points and with a Gaussian smearing of 0.25 eV. Those runs had no spin. Hops in which atoms pass from site to site in a ring round the cell were left out. Each relaxed hop was traced from end to end, in steps that move no atom by more than about 1 Å, so a short one may have no points but its ends and its top. No frequencies were calculated. Each energy is a single point on 35 k-points, with a search for lower electronic states, extrapolated from a smearing of 0.15 eV. There the program solves a few k-points and interpolates to the rest, and the search's trials take a coarser mesh. The other methods are such single points on r²SCAN+rVV10's deciding structures, on 35 k-points, scaled to their own volume of Rh: rev-vdW-DF2 (390 eV, lengths × 1.0064) and RPBE+D4 (390 eV, lengths × 0.995). Lengths, charges and moments are r²SCAN+rVV10's. A route is a chain of hops that carries P on without end, at least partly along the named direction, and its migration barrier is its highest point over that defect's lowest form. A guest and its vacancy or extra atom travel together, within about half the cell's width, so routes on which they part are left out. Each activation energy counts from the lowest state in its own cell, so where the interface binds the mover it can have a higher one than the crystal and still carry more. An activation energy adds the cost of forming that defect from the lowest state of P in the same cell, with the host's atoms taken from or given to the perfect crystal.", "known_errors": "In random cases without a gap, a second search, twice as hard and on another potential, changed the easiest direction's value by 0.03 eV on average (2% of the mean value), and by over 0.1 eV in 4 of 32, and the other direction's by 0.02 eV on average (1% of the mean value), and by over 0.1 eV in 3 of 32. In tests, mostly of metals' grain boundaries, a new search in a cell of about twice the area changed the easiest direction's value by 0.15 eV on average (8% of the mean value), and by over 0.1 eV in 7 of 12, and the other direction's by 0.13 eV on average (6% of the mean value), and by over 0.1 eV in 3 of 11. One ordered boundary or interface at 0 K isn't a real one, which is more disordered and has many routes.", "lab_check": "This sort missed its lab check, of activation energies along wires' interfaces. Differences between liners or caps were off by 0.39 eV, or 128% of their measured size. Real liners and caps are often amorphous, and ours are crystals.", "clean_interface": {"method": "r²SCAN+rVV10", "surface_cells_of_wire_and_partner": [13, 16], "angle_between_their_shortest_lattice_vectors_deg": 13.9, "wire_strain_percent": 0, "partner_principal_strains_percent": [-1.6, -1.6], "wire_thickness_A": 15.8, "partner_thickness_A": 6.4, "wire_atoms_in_a_full_layer": 13, "wire_atoms_added_at_the_interface": 0, "wires_outer_layers": [{"atoms": 13, "spacing_from_the_partners_first_layer_A": 3.16}], "pairs_across_the_interface": {"Rh-C": {"shortest_A": 2.91}}, "work_of_separation_J_m2": 0.61, "work_of_parting_one_layer_within_the_wire_J_m2": 5.23, "found_by": "learned potentials' searches over translations and the number of the wire's atoms, with the lowest forms relaxed in r²SCAN+rVV10. The orientation and termination were chosen, and the interface was kept sharp."}, "doubts": ["Some of these results are doubtful; see the notes after them."], "in_the_perfect_crystal": [{"defect": "P on a site", "searched": {"PET-MAD": {"starts": 5, "forms": 1}, "r²SCAN+rVV10": {"forms": 1}}, "forms": [{"form": "A", "P": {"neighbours_A": {"Rh": [2.64, 2.64, 2.64, 2.65, 2.65, 2.65, 2.66, 2.66, 2.66, 2.67, 2.67, 2.68]}, "next_atom_beyond_those_A": 3.77, "Voronoi_volume_A3": 13.2, "from_the_nearest_Rh_site_A": 0.02, "Bader_charge_e": -0.09}, "over_the_lowest_form_eV": {"r²SCAN+rVV10": 0.0}}], "lowest_form_over_the_lowest_state_of_P_here_eV": {"r²SCAN+rVV10": 0.0, "rev-vdW-DF2": 0.0, "RPBE+D4": 0.0}}, {"defect": "P in place of Rh, with one Rh vacancy", "searched": {"PET-MAD": {"starts": 20, "forms": 4, "paths": 14}, "r²SCAN+rVV10": {"forms": 1, "paths": 2, "further_tops_looked_at": 1}}, "forms": [{"form": "A", "P": {"neighbours_A": {"Rh": [2.33, 2.33, 2.33, 2.34]}, "next_atom_beyond_those_A": 2.76, "Voronoi_volume_A3": 15.3, "from_the_nearest_Rh_site_A": 0.73, "Bader_charge_e": 0.09}, "emptiest_Rh_site_before_it_was_emptied": {"neighbours_A": {"Rh": [2.68, 2.68, 2.68, 2.68, 2.68, 2.68, 2.68, 2.68, 2.68, 2.68, 2.68, 2.68]}, "next_atom_beyond_those_A": 3.79, "Voronoi_volume_A3": 13.6}, "nearest_atom_to_that_site_now_A": 1.95, "P_to_that_A": 1.95, "over_the_lowest_form_eV": {"r²SCAN+rVV10": 0.0}}], "lowest_form_over_the_lowest_state_of_P_here_eV": {"r²SCAN+rVV10": 1.56, "rev-vdW-DF2": 1.52, "RPBE+D4": 2.38}, "main_hops": [{"hop": 1, "between_forms": ["A", "A"], "atoms_that_move_A": [["P", 1.22]], "P_at_the_top": {"neighbours_A": {"Rh": [2.33, 2.33, 2.33, 2.34]}, "next_atom_beyond_those_A": 2.76, "Voronoi_volume_A3": 15.3, "Bader_charge_e": 0.09}, "top": "Its higher end, as no barrier was found between the two.", "top_over_its_two_ends_eV": {"r²SCAN+rVV10": [0.0, 0.0]}, "top_over_the_lowest_form_eV": {"r²SCAN+rVV10": 0.0}}, {"hop": 2, "between_forms": ["A", "A"], "atoms_that_move_A": [["Rh", 2.55]], "Rh_at_the_top": {"neighbours_A": {"P": [2.22], "Rh": [2.44, 2.54, 2.66, 2.66, 2.81]}, "next_atom_beyond_those_A": 3.06, "Voronoi_volume_A3": 17.0, "Bader_charge_e": 0.01}, "top_over_its_two_ends_eV": {"r²SCAN+rVV10": [0.76, 0.76]}, "top_over_the_lowest_form_eV": {"r²SCAN+rVV10": 0.76}}], "lowest_route_in_any_direction": {"hops_in_a_repeat": 4, "repeat_A": 2.67, "highest_hop": 2, "migration_barrier_eV": {"r²SCAN+rVV10": 0.76, "rev-vdW-DF2": 0.77, "RPBE+D4": 0.74}}}, {"defect": "P as an interstitial, or on a site beside an interstitial Rh atom", "searched": {"PET-MAD": {"starts": 41, "forms": 2, "paths": 22}, "r²SCAN+rVV10": {"forms": 2, "paths": 4}}, "forms": [{"form": "A", "P": {"neighbours_A": {"Rh": [2.14, 2.14, 2.14, 2.14, 2.14, 2.14]}, "next_atom_beyond_those_A": 3.32, "Voronoi_volume_A3": 9.8, "from_the_nearest_Rh_site_A": 1.89, "Bader_charge_e": 0.6}, "over_the_lowest_form_eV": {"r²SCAN+rVV10": 0.0}}], "lowest_form_over_the_lowest_state_of_P_here_eV": {"r²SCAN+rVV10": 1.22, "rev-vdW-DF2": 1.18, "RPBE+D4": 1.59}, "main_hops": [{"hop": 1, "between_forms": ["A", "A"], "atoms_that_move_A": [["P", 2.68]], "P_at_the_top": {"neighbours_A": {"Rh": [2.03, 2.03, 2.03, 2.18]}, "next_atom_beyond_those_A": 2.81, "Voronoi_volume_A3": 11.3, "Bader_charge_e": 0.94}, "top_over_its_two_ends_eV": {"r²SCAN+rVV10": [2.18, 2.18]}, "top_over_the_lowest_form_eV": {"r²SCAN+rVV10": 2.18}}], "lowest_route_in_any_direction": {"hops_in_a_repeat": 1, "repeat_A": 2.67, "highest_hop": 1, "migration_barrier_eV": {"r²SCAN+rVV10": 2.18, "rev-vdW-DF2": 2.04, "RPBE+D4": 2.26}}}], "at_the_interface": [{"defect": "P on a site", "searched": {"PET-MAD": {"starts": 26, "forms": 10}, "r²SCAN+rVV10": {"forms": 5}}, "forms": [{"form": "A", "P": {"height_A": -1.83, "neighbours_A": {"Rh": [2.43, 2.43, 2.46, 2.64, 2.66, 2.66, 2.68, 2.7, 2.72]}, "next_atom_beyond_those_A": 3.62, "Voronoi_volume_A3": 15.5, "from_the_nearest_Rh_site_A": 0.24, "Bader_charge_e": -0.14}, "over_the_lowest_form_eV": {"r²SCAN+rVV10": 0.0}}, {"form": "B", "P": {"height_A": -1.85, "neighbours_A": {"Rh": [2.42, 2.43, 2.44, 2.66, 2.68, 2.68, 2.69, 2.7, 2.71]}, "next_atom_beyond_those_A": 3.3, "Voronoi_volume_A3": 15.0, "from_the_nearest_Rh_site_A": 0.29, "Bader_charge_e": -0.13, "moment_muB": -0.0}, "over_the_lowest_form_eV": {"r²SCAN+rVV10": 0.05}}], "lowest_form_over_the_lowest_state_of_P_here_eV": {"r²SCAN+rVV10": 0.0, "rev-vdW-DF2": 0.0, "RPBE+D4": 0.0}}, {"defect": "P in place of Rh, with one Rh vacancy", "searched": {"PET-MAD": {"starts": 240, "forms": 196, "paths": 231}, "r²SCAN+rVV10": {"forms": 26, "paths": 11, "further_tops_looked_at": 28}}, "forms": [{"form": "A", "P": {"height_A": -1.84, "neighbours_A": {"Rh": [2.36, 2.44, 2.49, 2.53, 2.55, 2.57, 2.75, 2.87]}, "next_atom_beyond_those_A": 3.53, "Voronoi_volume_A3": 16.5, "from_the_nearest_Rh_site_A": 0.31, "Bader_charge_e": -0.14, "moment_muB": -0.0}, "emptiest_Rh_site_before_it_was_emptied": {"height_A": -1.58, "neighbours_A": {"Rh": [2.65, 2.65, 2.65, 2.67, 2.68, 2.68, 2.68, 2.69, 2.69]}, "next_atom_beyond_those_A": 3.15, "Voronoi_volume_A3": 15.9}, "nearest_atom_to_that_site_now_A": 2.58, "P_to_that_A": 2.8, "over_the_lowest_form_eV": {"r²SCAN+rVV10": 0.0}}, {"form": "B", "P": {"height_A": -1.85, "neighbours_A": {"Rh": [2.36, 2.43, 2.49, 2.52, 2.58, 2.59, 2.72, 2.88]}, "next_atom_beyond_those_A": 3.46, "Voronoi_volume_A3": 16.5, "from_the_nearest_Rh_site_A": 0.31, "Bader_charge_e": -0.14, "moment_muB": -0.0}, "emptiest_Rh_site_before_it_was_emptied": {"height_A": -1.58, "neighbours_A": {"Rh": [2.65, 2.65, 2.65, 2.67, 2.67, 2.68, 2.68, 2.69, 2.69]}, "next_atom_beyond_those_A": 3.15, "Voronoi_volume_A3": 15.9}, "nearest_atom_to_that_site_now_A": 2.59, "P_to_that_A": 2.79, "over_the_lowest_form_eV": {"r²SCAN+rVV10": 0.01}}, {"form": "C", "P": {"height_A": -1.85, "neighbours_A": {"Rh": [2.36, 2.44, 2.49, 2.52, 2.54, 2.58, 2.76, 2.91]}, "next_atom_beyond_those_A": 3.44, "Voronoi_volume_A3": 16.3, "from_the_nearest_Rh_site_A": 0.32, "Bader_charge_e": -0.13, "moment_muB": -0.0}, "emptiest_Rh_site_before_it_was_emptied": {"height_A": -1.58, "neighbours_A": {"Rh": [2.65, 2.65, 2.65, 2.67, 2.67, 2.68, 2.68, 2.69, 2.69]}, "next_atom_beyond_those_A": 3.15, "Voronoi_volume_A3": 15.9}, "nearest_atom_to_that_site_now_A": 2.59, "P_to_that_A": 2.83, "over_the_lowest_form_eV": {"r²SCAN+rVV10": 0.03}}, {"form": "D", "P": {"height_A": -1.84, "neighbours_A": {"Rh": [2.38, 2.44, 2.44, 2.55, 2.6, 2.67, 2.73, 2.75]}, "next_atom_beyond_those_A": 3.43, "Voronoi_volume_A3": 16.3, "from_the_nearest_Rh_site_A": 0.29, "Bader_charge_e": -0.14}, "emptiest_Rh_site_before_it_was_emptied": {"height_A": -1.58, "neighbours_A": {"Rh": [2.65, 2.65, 2.65, 2.67, 2.68, 2.68, 2.68, 2.69, 2.69]}, "next_atom_beyond_those_A": 3.15, "Voronoi_volume_A3": 15.9}, "nearest_atom_to_that_site_now_A": 2.57, "P_to_that_A": 2.79, "over_the_lowest_form_eV": {"r²SCAN+rVV10": 0.06}}, {"form": "E", "P": {"height_A": -1.85, "neighbours_A": {"Rh": [2.38, 2.44, 2.46, 2.55, 2.61, 2.62, 2.73, 2.77]}, "next_atom_beyond_those_A": 3.44, "Voronoi_volume_A3": 16.2, "from_the_nearest_Rh_site_A": 0.3, "Bader_charge_e": -0.15, "moment_muB": -0.0}, "emptiest_Rh_site_before_it_was_emptied": {"height_A": -1.56, "neighbours_A": {"Rh": [2.66, 2.66, 2.66, 2.68, 2.68, 2.68, 2.69, 2.69, 2.69], "C": [2.91, 3.3, 3.3, 3.3]}, "next_atom_beyond_those_A": 3.78, "Voronoi_volume_A3": 15.5}, "nearest_atom_to_that_site_now_A": 2.59, "P_to_that_A": 2.83, "over_the_lowest_form_eV": {"r²SCAN+rVV10": 0.07}}, {"form": "F", "P": {"height_A": -1.86, "neighbours_A": {"Rh": [2.36, 2.43, 2.47, 2.56, 2.56, 2.59, 2.73, 2.86]}, "next_atom_beyond_those_A": 3.29, "Voronoi_volume_A3": 16.0, "from_the_nearest_Rh_site_A": 0.34, "Bader_charge_e": -0.14, "moment_muB": -0.0}, "emptiest_Rh_site_before_it_was_emptied": {"height_A": -1.58, "neighbours_A": {"Rh": [2.65, 2.65, 2.65, 2.67, 2.68, 2.68, 2.68, 2.69, 2.69]}, "next_atom_beyond_those_A": 3.15, "Voronoi_volume_A3": 15.9}, "nearest_atom_to_that_site_now_A": 2.6, "P_to_that_A": 2.81, "over_the_lowest_form_eV": {"r²SCAN+rVV10": 0.09}}], "lowest_form_over_the_lowest_state_of_P_here_eV": {"r²SCAN+rVV10": 0.97, "rev-vdW-DF2": 0.96, "RPBE+D4": 1.3}, "main_hops": [{"hop": 1, "between_forms": ["D", "C"], "atoms_that_move_A": [["P", 2.91]], "P_at_the_top": {"height_A": -1.87, "neighbours_A": {"Rh": [2.21, 2.22, 2.35, 2.5, 2.58]}, "next_atom_beyond_those_A": 3.34, "Voronoi_volume_A3": 18.0, "Bader_charge_e": 0.09, "moment_muB": -0.01}, "top_over_its_two_ends_eV": {"r²SCAN+rVV10": [0.36, 0.39]}, "top_over_the_lowest_form_eV": {"r²SCAN+rVV10": 0.42}}, {"hop": 2, "between_forms": ["one that isn't listed", "one that isn't listed"], "atoms_that_move_A": [["Rh", 2.65]], "Rh_at_the_top": {"height_A": -1.24, "neighbours_A": {"P": [2.2], "Rh": [2.51], "C": [2.53]}, "next_atom_beyond_those_A": 2.9, "Voronoi_volume_A3": 19.4, "Bader_charge_e": -0.0, "moment_muB": 0.07}, "top_over_the_lowest_form_eV": {"r²SCAN+rVV10": 0.58}}, {"hop": 3, "between_forms": ["A", "one that isn't listed"], "atoms_that_move_A": [["Rh", 2.63]], "Rh_at_the_top": {"height_A": -1.25, "neighbours_A": {"P": [2.18], "Rh": [2.5], "C": [2.73, 2.77]}, "next_atom_beyond_those_A": 2.94, "Voronoi_volume_A3": 19.9, "Bader_charge_e": -0.02, "moment_muB": 0.06}, "top_over_the_lowest_form_eV": {"r²SCAN+rVV10": 0.59}}, {"hop": 4, "between_forms": ["D", "one that isn't listed"], "atoms_that_move_A": [["Rh", 2.67]], "Rh_at_the_top": {"height_A": -1.52, "neighbours_A": {"P": [2.2], "Rh": [2.61, 2.71, 2.75, 2.81]}, "next_atom_beyond_those_A": 3.02, "Voronoi_volume_A3": 19.7, "Bader_charge_e": -0.03, "moment_muB": 0.39}, "top_over_the_lowest_form_eV": {"r²SCAN+rVV10": 0.62}}, {"hop": 5, "between_forms": ["E", "C"], "atoms_that_move_A": [["Rh", 2.69]], "Rh_at_the_top": {"height_A": -1.56, "neighbours_A": {"P": [2.19], "Rh": [2.6, 2.69, 2.72, 2.86]}, "next_atom_beyond_those_A": 3.07, "Voronoi_volume_A3": 19.8, "Bader_charge_e": -0.04, "moment_muB": 0.37}, "top_over_its_two_ends_eV": {"r²SCAN+rVV10": [0.57, 0.62]}, "top_over_the_lowest_form_eV": {"r²SCAN+rVV10": 0.64}}], "lowest_route_along_[-101]": {"hops_in_a_repeat": 14, "repeat_A": {"[-101]": 2.68, "[1-21]": 9.28}, "highest_hop": 5, "migration_barrier_eV": {"r²SCAN+rVV10": 0.64, "rev-vdW-DF2": 0.63, "RPBE+D4": 0.68}}, "lowest_route_along_[1-21]": {"hops_in_a_repeat": 14, "repeat_A": {"[-101]": 2.68, "[1-21]": 9.28}, "highest_hop": 5, "migration_barrier_eV": {"r²SCAN+rVV10": 0.64, "rev-vdW-DF2": 0.63, "RPBE+D4": 0.68}}}, {"defect": "P as an interstitial, or on a site beside an interstitial Rh atom", "searched": {"PET-MAD": {"starts": 177, "forms": 71, "paths": 581}, "r²SCAN+rVV10": {"forms": 16, "paths": 10, "further_tops_looked_at": 47}}, "forms": [{"form": "A", "P": {"height_A": -1.84, "neighbours_A": {"Rh": [2.16, 2.28, 2.3, 2.33, 2.34]}, "next_atom_beyond_those_A": 2.74, "Voronoi_volume_A3": 12.7, "from_the_nearest_Rh_site_A": 0.63, "Bader_charge_e": 0.16}, "Rh_atom_farthest_off_a_site": {"height_A": -0.21, "neighbours_A": {"P": [2.16], "C": [2.34, 2.37, 2.38, 2.48, 2.49, 2.58], "Rh": [2.51, 2.59]}, "next_atom_beyond_those_A": 2.96, "Voronoi_volume_A3": 13.8, "from_the_nearest_Rh_site_A": 1.61}, "P_to_that_A": 2.16, "host_atoms_well_off_their_sites": 1, "over_the_lowest_form_eV": {"r²SCAN+rVV10": 0.0}}, {"form": "B", "P": {"height_A": -1.84, "neighbours_A": {"Rh": [2.14, 2.28, 2.28, 2.33, 2.33]}, "next_atom_beyond_those_A": 2.73, "Voronoi_volume_A3": 12.7, "from_the_nearest_Rh_site_A": 0.62, "Bader_charge_e": 0.2}, "Rh_atom_farthest_off_a_site": {"height_A": -0.28, "neighbours_A": {"P": [2.14], "C": [2.24, 2.36, 2.45], "Rh": [2.49, 2.52]}, "next_atom_beyond_those_A": 2.75, "Voronoi_volume_A3": 14.3, "from_the_nearest_Rh_site_A": 1.58}, "P_to_that_A": 2.14, "host_atoms_well_off_their_sites": 1, "over_the_lowest_form_eV": {"r²SCAN+rVV10": 0.08}}, {"form": "C", "P": {"height_A": -1.94, "neighbours_A": {"Rh": [2.12, 2.27, 2.27, 2.28, 2.28]}, "next_atom_beyond_those_A": 2.76, "Voronoi_volume_A3": 12.2, "from_the_nearest_Rh_site_A": 0.74, "Bader_charge_e": 0.23}, "Rh_atom_farthest_off_a_site": {"height_A": -0.33, "neighbours_A": {"P": [2.12], "C": [2.25, 2.3], "Rh": [2.53, 2.54]}, "next_atom_beyond_those_A": 2.75, "Voronoi_volume_A3": 14.7, "from_the_nearest_Rh_site_A": 1.45}, "P_to_that_A": 2.12, "host_atoms_well_off_their_sites": 1, "over_the_lowest_form_eV": {"r²SCAN+rVV10": 0.1}}, {"form": "D", "P": {"height_A": -1.92, "neighbours_A": {"Rh": [2.12, 2.27, 2.28, 2.29, 2.29]}, "next_atom_beyond_those_A": 2.75, "Voronoi_volume_A3": 12.3, "from_the_nearest_Rh_site_A": 0.72, "Bader_charge_e": 0.22}, "Rh_atom_farthest_off_a_site": {"height_A": -0.33, "neighbours_A": {"P": [2.12], "C": [2.26, 2.41, 2.63], "Rh": [2.51, 2.52]}, "next_atom_beyond_those_A": 2.77, "Voronoi_volume_A3": 14.8, "from_the_nearest_Rh_site_A": 1.47}, "P_to_that_A": 2.12, "host_atoms_well_off_their_sites": 1, "over_the_lowest_form_eV": {"r²SCAN+rVV10": 0.14}}, {"form": "E", "P": {"height_A": -2.15, "neighbours_A": {"Rh": [2.17, 2.18, 2.18, 2.18, 2.31, 2.37]}, "next_atom_beyond_those_A": 2.86, "Voronoi_volume_A3": 11.0, "from_the_nearest_Rh_site_A": 1.46, "Bader_charge_e": 0.37}, "host_atoms_well_off_their_sites": 1, "over_the_lowest_form_eV": {"r²SCAN+rVV10": 0.55}}], "lowest_form_over_the_lowest_state_of_P_here_eV": {"r²SCAN+rVV10": 0.34, "rev-vdW-DF2": 0.36}, "main_hops": [{"hop": 1, "between_forms": ["E", "one that isn't listed"], "atoms_that_move_A": [["P", 0.89], ["Rh", 0.86], ["Rh", 0.86]], "P_at_the_top": {"height_A": -2.15, "neighbours_A": {"Rh": [2.17, 2.18, 2.18, 2.18, 2.31, 2.37]}, "next_atom_beyond_those_A": 2.86, "Voronoi_volume_A3": 11.0, "Bader_charge_e": 0.37}, "top": "Its higher end, as no barrier was found between the two.", "top_over_the_lowest_form_eV": {"r²SCAN+rVV10": 0.55}}, {"hop": 2, "between_forms": ["one that isn't listed", "one that isn't listed"], "atoms_that_move_A": [["P", 1.07], ["Rh", 0.95], ["Rh", 0.86]], "P_at_the_top": {"height_A": -2.16, "neighbours_A": {"Rh": [2.14, 2.21, 2.22, 2.23, 2.23, 2.37]}, "next_atom_beyond_those_A": 2.98, "Voronoi_volume_A3": 11.0, "Bader_charge_e": 0.39}, "top": "Its higher end, as no barrier was found between the two.", "top_over_the_lowest_form_eV": {"r²SCAN+rVV10": 0.57}}, {"hop": 3, "between_forms": ["one that isn't listed", "one that isn't listed"], "atoms_that_move_A": [["P", 0.74]], "P_at_the_top": {"height_A": -2.16, "neighbours_A": {"Rh": [2.14, 2.21, 2.22, 2.23, 2.23, 2.37]}, "next_atom_beyond_those_A": 2.98, "Voronoi_volume_A3": 11.0, "Bader_charge_e": 0.39}, "top": "Its higher end, as no barrier was found between the two.", "top_over_the_lowest_form_eV": {"r²SCAN+rVV10": 0.57}}, {"hop": 4, "between_forms": ["E", "D"], "atoms_that_move_A": [["P", 1.23], ["Rh", 1.17], ["Rh", 0.85]], "P_at_the_top": {"height_A": -2.2, "neighbours_A": {"Rh": [2.16, 2.18, 2.2, 2.24, 2.24, 2.27]}, "next_atom_beyond_those_A": 3.12, "Voronoi_volume_A3": 10.8, "Bader_charge_e": 0.4}, "top_over_its_two_ends_eV": {"r²SCAN+rVV10": [0.07, 0.48]}, "top_over_the_lowest_form_eV": {"r²SCAN+rVV10": 0.62}}], "lowest_route_along_[-101]": {"hops_in_a_repeat": 10, "repeat_A": {"[-101]": 6.7, "[1-21]": 6.96}, "highest_hop": 4, "migration_barrier_eV": {"r²SCAN+rVV10": 0.62, "rev-vdW-DF2": 0.63}}, "lowest_route_along_[1-21]": {"hops_in_a_repeat": 10, "repeat_A": {"[-101]": 6.7, "[1-21]": 6.96}, "highest_hop": 4, "migration_barrier_eV": {"r²SCAN+rVV10": 0.62, "rev-vdW-DF2": 0.63}}}], "result": {"in the perfect crystal": {"carried_in_r²SCAN+rVV10_by": "P in place of Rh, with one Rh vacancy", "activation_energy_eV": {"r²SCAN+rVV10": 2.32, "rev-vdW-DF2": 2.29, "RPBE+D4": 3.12}}, "along [-101]": {"carried_in_r²SCAN+rVV10_by": "P as an interstitial, or on a site beside an interstitial Rh atom", "activation_energy_eV": {"r²SCAN+rVV10": 0.95, "rev-vdW-DF2": 0.98}}, "along [1-21]": {"carried_in_r²SCAN+rVV10_by": "P as an interstitial, or on a site beside an interstitial Rh atom", "activation_energy_eV": {"r²SCAN+rVV10": 0.95, "rev-vdW-DF2": 0.98}}, "segregation_energy_eV_negative_if_bound": {"r²SCAN+rVV10": -1.28, "rev-vdW-DF2": -1.22, "RPBE+D4": -1.16}, "easiest_top_over_the_lowest_state_in_the_perfect_crystal_eV": {"r²SCAN+rVV10": -0.33, "rev-vdW-DF2": -0.24}, "easiest_direction_less_the_perfect_crystal_eV": {"r²SCAN+rVV10": -1.37, "rev-vdW-DF2": -1.3}, "agreement": "The methods agree on the sign. In r²SCAN+rVV10 and rev-vdW-DF2 the activation energy is lower along the interface. They span 0.07 eV, or 5% of the largest.", "with_the_segregation_energy_counted": {"about": "That difference plus the segregation energy is the change in the activation energy of the flux of P, while it's dilute and in equilibrium with the perfect crystal. A strongly bound one soon fills its sites, and then gains less.", "easiest_direction_less_the_perfect_crystal_eV": {"r²SCAN+rVV10": -2.65, "rev-vdW-DF2": -2.52}, "agreement": "The methods agree on the sign. In r²SCAN+rVV10 and rev-vdW-DF2 that flux has a lower activation energy along the interface. They span 0.13 eV, or 5% of the largest."}, "log10_rates": {"about": "The common logarithm of (kT/h) exp(−E/kT), per second, with that activation energy as E. The prefactor is assumed, and entropies and correlation are left out, so it may be off by a few powers of ten.", "at_100_C": {"easiest direction": {"r²SCAN+rVV10": 0.1, "rev-vdW-DF2": -0.3, "spread": 0.4}, "perfect crystal": {"r²SCAN+rVV10": -18.4, "rev-vdW-DF2": -18.0, "RPBE+D4": -29.2, "spread": 11.2}}, "at_400_C": {"easiest direction": {"r²SCAN+rVV10": 6.0, "rev-vdW-DF2": 5.8, "spread": 0.2}, "perfect crystal": {"r²SCAN+rVV10": -4.2, "rev-vdW-DF2": -4.0, "RPBE+D4": -10.2, "spread": 6.2}}}}, "structures": {"of": "P as an interstitial, or on a site beside an interstitial Rh atom, at the interface, relaxed in r²SCAN+rVV10", "cell_A": [[9.3746, 2.3196, 0.0], [-6.6962, 6.9589, 0.0], [0.0, 0.0, 22.1977]], "interface_at_z_A": 11.1, "symbols": "C C C C C C C C C C C C C C C C C C C C C C C C C C C C C C C C Rh Rh Rh Rh Rh Rh Rh Rh Rh Rh Rh Rh Rh C C C C C C C C C C C C C C C C C C C C C C C C C C C C C C C C Rh Rh Rh Rh Rh Rh Rh Rh Rh Rh Rh Rh Rh Rh Rh Rh Rh Rh Rh Rh Rh Rh Rh Rh Rh Rh Rh Rh Rh Rh Rh Rh Rh Rh Rh Rh Rh Rh Rh Rh Rh Rh Rh Rh Rh Rh Rh Rh Rh Rh Rh Rh Rh Rh Rh Rh Rh Rh Rh Rh Rh Rh Rh Rh Rh Rh Rh Rh Rh Rh Rh Rh Rh Rh Rh Rh Rh Rh P", "lowest_form_A": [[2.35, 0.58, 16.37], [3.34, 1.57, 16.11], [-2.7, 5.8, 16.1], [-1.7, 6.78, 16.35], [4.68, 1.19, 16.09], [5.68, 2.14, 15.91], [-1.03, 4.07, 16.09], [-0.01, 5.02, 16.35], [-0.35, 6.39, 16.39], [0.67, 7.37, 16.35], [7.01, 1.77, 16.1], [8.01, 2.73, 16.09], [0.66, 2.35, 16.37], [1.67, 3.3, 16.09], [1.34, 4.65, 16.1], [2.34, 5.62, 15.91], [2.01, 6.96, 16.09], [3.01, 7.92, 16.11], [9.35, 2.32, 16.37], [0.99, 0.98, 16.42], [3.0, 2.91, 15.91], [4.0, 3.87, 15.66], [3.66, 5.23, 15.66], [4.67, 6.2, 15.66], [4.34, 7.55, 15.91], [-4.03, 6.18, 16.09], [5.35, 3.48, 15.66], [6.36, 4.46, 15.66], [-3.36, 3.5, 15.66], [-2.36, 4.46, 15.91], [7.68, 4.08, 15.91], [-0.7, 2.72, 16.11], [9.03, 2.5, 18.63], [-1.7, 2.51, 18.7], [-3.03, 4.83, 18.7], [-4.35, 7.18, 18.63], [0.97, 2.53, 18.63], [-0.33, 4.84, 18.62], [-1.7, 7.15, 18.62], [3.67, 2.55, 18.7], [2.35, 4.85, 18.7], [0.98, 7.18, 18.62], [6.33, 2.54, 18.7], [5.01, 4.84, 18.72], [3.69, 7.16, 18.7], [2.34, 0.58, 12.86], [-3.02, 7.16, 12.85], [-2.69, 5.81, 12.8], [-1.35, 5.43, 12.87], [4.68, 1.17, 12.84], [-0.68, 7.75, 12.86], [-1.02, 4.08, 12.85], [0.31, 3.69, 12.92], [-0.35, 6.4, 12.92], [0.99, 6.01, 12.9], [7.02, 1.75, 12.8], [1.66, 8.33, 12.82], [0.65, 2.33, 12.91], [2.0, 1.94, 12.9], [1.33, 4.66, 12.91], [2.67, 4.28, 12.79], [2.0, 6.98, 12.81], [3.33, 6.59, 12.69], [9.36, 2.33, 12.83], [-5.37, 6.58, 12.81], [3.01, 2.91, 12.81], [4.35, 2.52, 12.74], [3.67, 5.24, 12.65], [5.01, 4.85, 12.55], [-5.03, 5.24, 12.69], [-3.69, 4.85, 12.66], [5.35, 3.49, 12.62], [6.68, 3.1, 12.68], [-3.36, 3.5, 12.59], [-2.02, 3.11, 12.69], [-1.68, 1.75, 12.72], [-0.36, 1.36, 12.86], [-5.7, 6.41, 20.84], [-0.34, 1.76, 20.84], [-1.67, 4.09, 20.83], [-3.03, 6.41, 20.82], [2.33, 1.75, 20.84], [0.99, 4.07, 20.82], [-0.35, 6.4, 20.82], [5.01, 1.75, 20.83], [3.66, 4.07, 20.84], [2.32, 6.4, 20.83], [1.01, 8.72, 20.82], [6.36, 4.08, 20.84], [5.01, 6.41, 20.84], [-4.36, 5.63, 0.8], [0.99, 0.99, 0.8], [-0.35, 3.31, 0.8], [-1.68, 5.63, 0.79], [3.68, 0.99, 0.79], [2.33, 3.31, 0.8], [0.99, 5.63, 0.79], [-0.34, 7.95, 0.79], [5.01, 3.31, 0.79], [3.67, 5.63, 0.8], [2.33, 7.94, 0.79], [7.69, 3.31, 0.8], [-3.03, 3.31, 0.8], [-3.02, 4.87, 2.98], [-4.36, 7.18, 2.99], [0.99, 2.54, 3.0], [-0.34, 4.86, 2.98], [-1.68, 7.18, 2.98], [3.67, 2.54, 2.99], [2.33, 4.86, 2.98], [0.99, 7.18, 2.98], [6.35, 2.54, 2.98], [5.01, 4.86, 2.98], [3.67, 7.18, 2.98], [9.03, 2.54, 2.99], [-1.68, 2.54, 2.99], [-1.7, 4.1, 5.16], [-3.02, 6.42, 5.18], [2.33, 1.78, 5.19], [0.99, 4.09, 5.18], [-0.35, 6.41, 5.18], [5.01, 1.78, 5.18], [3.68, 4.1, 5.16], [2.33, 6.41, 5.17], [0.99, 8.73, 5.18], [6.36, 4.1, 5.17], [5.02, 6.42, 5.17], [-5.7, 6.4, 5.16], [-0.35, 1.77, 5.18], [-0.33, 3.33, 7.36], [-1.68, 5.63, 7.35], [3.68, 1.01, 7.35], [2.35, 3.33, 7.36], [0.99, 5.64, 7.33], [-0.35, 7.96, 7.34], [5.01, 3.33, 7.34], [3.68, 5.66, 7.32], [2.33, 7.95, 7.32], [7.68, 3.32, 7.33], [-3.03, 3.33, 7.33], [-4.36, 5.66, 7.34], [1.62, 3.08, 10.89], [-0.32, 4.85, 9.53], [-1.68, 7.18, 9.5], [3.73, 2.54, 9.48], [2.36, 4.98, 9.44], [0.96, 7.16, 9.49], [6.34, 2.54, 9.51], [4.97, 4.88, 9.5], [3.68, 7.22, 9.49], [8.98, 2.48, 9.52], [-1.77, 2.56, 9.52], [-3.03, 4.88, 9.5], [-4.34, 7.22, 9.52], [1.01, 1.01, 7.36], [0.49, 2.24, 9.26]], "top_of_the_easiest_route_A": [[2.35, 0.58, 16.37], [3.34, 1.57, 16.11], [-2.7, 5.8, 16.1], [-1.7, 6.78, 16.35], [4.68, 1.19, 16.09], [5.68, 2.14, 15.91], [-1.03, 4.07, 16.09], [-0.01, 5.02, 16.35], [-0.35, 6.39, 16.39], [0.67, 7.37, 16.35], [7.01, 1.77, 16.1], [8.01, 2.73, 16.09], [0.66, 2.35, 16.37], [1.67, 3.3, 16.09], [1.34, 4.65, 16.1], [2.34, 5.62, 15.91], [2.01, 6.96, 16.09], [3.01, 7.92, 16.11], [9.35, 2.32, 16.37], [0.99, 0.98, 16.42], [3.0, 2.91, 15.91], [4.0, 3.87, 15.66], [3.66, 5.23, 15.66], [4.67, 6.2, 15.66], [4.34, 7.55, 15.91], [-4.03, 6.18, 16.09], [5.35, 3.48, 15.66], [6.36, 4.46, 15.66], [-3.36, 3.5, 15.66], [-2.36, 4.46, 15.91], [7.68, 4.08, 15.91], [-0.7, 2.72, 16.11], [9.03, 2.5, 18.63], [-1.7, 2.51, 18.7], [-3.03, 4.83, 18.7], [-4.35, 7.18, 18.63], [0.97, 2.53, 18.63], [-0.33, 4.84, 18.62], [-1.7, 7.15, 18.62], [3.67, 2.55, 18.7], [2.35, 4.85, 18.7], [0.98, 7.18, 18.62], [6.33, 2.54, 18.7], [5.01, 4.84, 18.72], [3.69, 7.16, 18.7], [2.33, 0.59, 12.69], [-3.03, 7.16, 12.8], [-2.69, 5.81, 12.82], [-1.35, 5.43, 12.86], [4.68, 1.17, 12.79], [-0.68, 7.75, 12.92], [-1.02, 4.08, 12.7], [0.32, 3.69, 12.63], [-0.35, 6.39, 12.97], [1.0, 6.0, 12.91], [7.02, 1.75, 12.85], [1.66, 8.32, 12.87], [0.65, 2.33, 12.48], [2.0, 1.94, 12.52], [1.32, 4.66, 12.69], [2.66, 4.27, 12.45], [2.0, 6.97, 12.87], [3.33, 6.59, 12.7], [9.36, 2.33, 12.76], [-5.37, 6.58, 12.75], [3.01, 2.9, 12.48], [4.34, 2.52, 12.61], [3.67, 5.24, 12.52], [5.01, 4.85, 12.5], [-5.03, 5.23, 12.72], [-3.69, 4.85, 12.68], [5.35, 3.49, 12.58], [6.68, 3.1, 12.69], [-3.36, 3.5, 12.6], [-2.02, 3.1, 12.62], [-1.69, 1.75, 12.64], [-0.36, 1.36, 12.64], [-5.71, 6.39, 20.84], [-0.34, 1.74, 20.84], [-1.68, 4.07, 20.83], [-3.04, 6.39, 20.82], [2.32, 1.74, 20.84], [0.99, 4.05, 20.82], [-0.35, 6.38, 20.82], [5.01, 1.73, 20.83], [3.66, 4.06, 20.84], [2.32, 6.39, 20.83], [1.0, 8.7, 20.82], [6.36, 4.06, 20.84], [5.01, 6.4, 20.84], [-4.36, 5.6, 0.81], [0.99, 0.96, 0.81], [-0.35, 3.29, 0.8], [-1.69, 5.6, 0.8], [3.68, 0.96, 0.81], [2.33, 3.28, 0.8], [0.99, 5.6, 0.8], [-0.35, 7.92, 0.8], [5.01, 3.28, 0.8], [3.67, 5.6, 0.81], [2.33, 7.92, 0.8], [7.69, 3.28, 0.8], [-3.03, 3.28, 0.81], [-3.03, 4.82, 3.0], [-4.36, 7.14, 3.01], [0.99, 2.5, 3.0], [-0.35, 4.82, 2.99], [-1.69, 7.15, 3.0], [3.67, 2.5, 3.0], [2.33, 4.82, 2.99], [0.99, 7.14, 2.99], [6.35, 2.5, 3.0], [5.01, 4.82, 3.0], [3.67, 7.15, 3.01], [9.03, 2.5, 3.0], [-1.69, 2.5, 3.0], [-1.7, 4.06, 5.18], [-3.03, 6.36, 5.2], [2.32, 1.72, 5.19], [0.99, 4.05, 5.16], [-0.37, 6.36, 5.18], [5.0, 1.73, 5.2], [3.67, 4.06, 5.19], [2.35, 6.36, 5.18], [0.99, 8.67, 5.19], [6.35, 4.04, 5.19], [5.01, 6.36, 5.2], [-5.7, 6.36, 5.2], [-0.34, 1.7, 5.18], [-0.41, 3.22, 7.32], [-1.68, 5.57, 7.4], [3.66, 0.94, 7.37], [2.38, 3.24, 7.35], [0.99, 5.66, 7.32], [-0.36, 7.9, 7.36], [5.01, 3.27, 7.36], [3.66, 5.58, 7.42], [2.34, 7.9, 7.36], [7.69, 3.25, 7.35], [-3.03, 3.27, 7.36], [-4.37, 5.58, 7.37], [0.99, 0.96, 7.42], [0.98, 2.24, 10.13], [-0.58, 4.89, 10.18], [-1.67, 7.15, 9.51], [3.7, 2.46, 9.56], [2.55, 4.87, 10.14], [0.98, 7.11, 9.54], [6.36, 2.47, 9.53], [5.08, 4.78, 9.53], [3.67, 7.15, 9.53], [8.98, 2.43, 9.52], [-1.69, 2.46, 9.54], [-3.07, 4.79, 9.52], [-4.32, 7.08, 9.52], [0.95, 4.06, 8.9]]}, "notes_on_the_results": {"doubts": ["For P on a site, at the interface: in RPBE+D4, the program warns that its dispersion energy in the cell without the defect may not compare with other structures'.", "For P on a site, at the interface: in RPBE+D4, the program warns that its dispersion energy at its lowest form may not compare with other structures'.", "For P in place of Rh, with one Rh vacancy, at the interface: in RPBE+D4, the program warns that its dispersion energy in the cell without the defect may not compare with other structures'.", "For P in place of Rh, with one Rh vacancy, at the interface: in RPBE+D4, the program warns that its dispersion energy at its lowest form may not compare with other structures'.", "For P in place of Rh, with one Rh vacancy, at the interface: in RPBE+D4, the program warns that its dispersion energy at its highest point along [-101] may not compare with other structures'.", "For P in place of Rh, with one Rh vacancy, at the interface: in RPBE+D4, the program warns that its dispersion energy at its highest point along [1-21] may not compare with other structures'.", "For P as an interstitial, or on a site beside an interstitial Rh atom, at the interface: in RPBE+D4, the program warns that its dispersion energy in the cell without the defect may not compare with other structures'.", "For P as an interstitial, or on a site beside an interstitial Rh atom, at the interface: in RPBE+D4, the program warns that its dispersion energy at its lowest form may not compare with other structures'.", "For P as an interstitial, or on a site beside an interstitial Rh atom, at the interface: in RPBE+D4, the point that the search took for its top along [-101] lies under its lowest form or another point of that route, so no barrier is given, nor any value that this route might decide.", "For P as an interstitial, or on a site beside an interstitial Rh atom, at the interface: in RPBE+D4, the program warns that its dispersion energy at its highest point along [-101] may not compare with other structures'.", "For P as an interstitial, or on a site beside an interstitial Rh atom, at the interface: in RPBE+D4, the point that the search took for its top along [1-21] lies under its lowest form or another point of that route, so no barrier is given, nor any value that this route might decide.", "For P as an interstitial, or on a site beside an interstitial Rh atom, at the interface: in RPBE+D4, the program warns that its dispersion energy at its highest point along [1-21] may not compare with other structures'."]}, "run_times": ["r²SCAN+rVV10 stresses of the perfect crystal, for its lattice, in the DFT code (1 atoms): 10 s on 16 vCPUs (AMD EPYC).", "search for forms and paths on the learned potential PET-MAD, 33 runs (107 to 156 atoms): 2 to 957 s each on 8 vCPUs (AMD EPYC, Intel Xeon).", "search for forms and paths on the learned potential PET-MAD, 2 runs (154 to 156 atoms): 3,127 to 5,779 s each on 16 vCPUs (AMD EPYC, Intel Xeon).", "force constants on the learned potential PET-MAD, from which DFT's optimiser starts, 19 runs (154 to 156 atoms): 51 to 396 s each on 8 vCPUs (AMD EPYC, Intel Xeon).", "r²SCAN+rVV10 relaxations of forms, paths and saddles in the DFT code, 28 runs (154 to 156 atoms): 9 to 340 s each on one H100.", "r²SCAN+rVV10 single point, with a search for lower electronic states, in the DFT code, 26 runs (107 to 156 atoms): 33 to 109 s each on one H100.", "rev-vdW-DF2 stresses of the perfect crystal, for its lattice, in the DFT code (1 atoms): 8 s on 16 vCPUs (AMD EPYC).", "rev-vdW-DF2 single point, with a search for lower electronic states, in the DFT code, 12 runs (108 to 156 atoms): 21 to 25 s each on one H100.", "RPBE+D4 stresses of the perfect crystal, for its lattice, in the DFT code (1 atoms): 10 s on 16 vCPUs (AMD EPYC).", "RPBE+D4 single point, with a search for lower electronic states, in the DFT code, 12 runs (108 to 156 atoms): 20 to 28 s each on one H100.", "r²SCAN+rVV10 single point, with a search for lower electronic states, in the DFT code, 2 runs (108 to 155 atoms): 43 to 84 s each on one H200.", "rev-vdW-DF2 single point, with a search for lower electronic states, in the DFT code, 2 runs (108 to 155 atoms): 19 to 25 s each on one H200.", "RPBE+D4 single point, with a search for lower electronic states, in the DFT code, 2 runs (108 to 155 atoms): 17 to 18 s each on one H200.", "r²SCAN+rVV10 relaxations of forms, paths and saddles in the DFT code, 12 runs (107 to 109 atoms): 113 to 1,802 s each on 8 vCPUs (AMD EPYC 9755).", "rev-vdW-DF2 single point, with a search for lower electronic states, in the DFT code, 2 runs (107 atoms): 471 to 531 s each on 8 vCPUs (AMD EPYC 9755).", "RPBE+D4 single point, with a search for lower electronic states, in the DFT code, 2 runs (107 atoms): 463 to 518 s each on 8 vCPUs (AMD EPYC 9755)."]}